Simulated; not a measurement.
{"formula": "Hf2TiNbO", "space_group": "P4/mmm", "property": "magnetic moments under pressure", "method": {"name": "r²SCAN, from cells of slightly less and more volume with the shape and atoms relaxed, at 0 K", "program": "dft", "known_error": "In our tests of r²SCAN on three strongly magnetic metals, the net moment's fall with pressure was within 12% of the measured one in two of them, but three times too small in YFe₂, and in 29 crystals whose d ln m/d ln V was 1 or more, another meta-GGA found no magnetic order in half, and typically differed by a factor of two in the rest."}, "notes": ["The values leave out spin–orbit coupling."], "caution": "The crystal's structure or ground state is in some doubt; see the notes after the results.", "values": {"log_moment_slope_with_log_volume": null, "hydrostatic_bulk_modulus_GPa": null}, "structure": {"cell": {"a": 4.507, "c": 4.048}, "sites": [["Hf", "2e", 0, 0.5, 0.5], ["Ti", "1a", 0, 0, 0], ["Nb", "1c", 0.5, 0.5, 0], ["O", "1b", 0, 0, 0.5]], "relaxed_in": "r²SCAN", "starting_structure": "a calculated one from the Alexandria database"}, "ground_state": {"method": "r²SCAN", "program": "dft", "energy_above_hull_meV_per_atom": 93, "magnetic_order": "ferrimagnetic", "kind_of_order_is_decided_in_this_method": false}, "notes_on_the_results": {"notes": ["Under pressure the cell's shape doesn't follow smoothly, so the numbers that follow may be far off, and don't count as results. With 2% less and more volume (steps of 0.02 in ln V), and the shape and atoms relaxed, in the same magnetic order, the pressure changes by +3.39 and −3.07 GPa, which is a bulk modulus of 162 GPa. Each 1% of volume changes a by 0.27% and c by 0.46%. The moments are too weak for a slope, at 0.043 μB per atom. From the squeezed cell to the stretched one, the integral of the spin density's size is 0.064, 0.043 and 0.000 μB per atom.", "The remaining notes are on the crystal's structure and ground state.", "The magnetic order is undecided, since the lowest states are too close to rank with confidence. DFT often gives a metal weak moments that the real one lacks, so this one's may not be real."]}, "run_times": {"this_property": ["r²SCAN relaxation in a fixed cell, 10 runs (5 atoms, 1,024 k-points, spin-polarised, 1 step): 12 to 33 s each on 16 vCPUs (Intel Xeon), summing to 3.1 min."]}}